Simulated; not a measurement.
{"formula": "CsSb4F13", "space_group": "I-4", "property": "electric field gradients and quadrupole couplings", "method": {"name": "r²SCAN", "program": "dft", "known_error": "In our tests on 74 crystals, 83 quadrupole couplings of various elements lay typically 10% from the measured ones, and within 25% four times in five, though small ones can be far off."}, "notes": ["The gradients are for atoms at rest. Vzz is the tensor's principal value of largest size. A coupling is the size of eQVzz/h, for the isotope's tabulated quadrupole moment Q (Stone, IAEA, INDC(NDS)-0833, 2021). A site's number counts its element's sites in the structure's order.", "Spin–orbit coupling is left out, which can move the gradients at and beside Sb. In our tests it moved some heavy elements' by next to nothing, and Bi's in Bi₂Se₃ by over half.", "The remaining notes are on the crystal's structure and ground state.", "The gap of a halide in r²SCAN is typically 25 to 35% too narrow, by our tests."], "values": {"sites": {"Cs": {"Vzz_1e21_V_per_m2": -11.3, "asymmetry": 0.0, "isotope": "133Cs", "quadrupole_coupling_size_MHz": 0.941, "highest_NQR_line_MHz": 0.202}, "Sb": {"Vzz_1e21_V_per_m2": -37.4, "asymmetry": 0.13, "Vzz_axis": "at 46° to its shortest bond (to F)", "isotope": "121Sb", "quadrupole_coupling_size_MHz": 491, "highest_NQR_line_MHz": 147}, "F1": {"Vzz_1e21_V_per_m2": 2.62, "asymmetry": 0.0}, "F2": {"Vzz_1e21_V_per_m2": 11.3, "asymmetry": 0.05}, "F3": {"Vzz_1e21_V_per_m2": 11.0, "asymmetry": 0.2}, "F4": {"Vzz_1e21_V_per_m2": 12.0, "asymmetry": 0.09}}}, "structure": {"cell": {"a": 9.582, "c": 6.833}, "sites": [["Cs", "2a", 0, 0, 0], ["Sb", "8g", 0.0175, 0.3023, 0.4923], ["F", "2c", 0, 0.5, 0.25], ["F", "8g", 0.0785, 0.3663, 0.9082], ["F", "8g", 0.0771, 0.8473, 0.6417], ["F", "8g", 0.1025, 0.7611, 0.2817]], "relaxed_in": "r²SCAN", "starting_structure": "a guess, made by putting other elements into another crystal's structure, and relaxing or resizing it with learned potentials"}, "ground_state": {"method": "r²SCAN", "program": "dft", "energy_above_hull_meV_per_atom": 0, "magnetic_order": "none"}, "notes_on_the_results": {"notes": ["Among the atoms of Sb, Vzz lies along 4 different directions.", "By Löwdin's projections, Sb's p orbital along the axis of Vzz holds 0.66 electrons, and the two across it 0.41 each on average. These counts move charge from anions to cations, so they compare only between sites with like neighbours, and to about 0.03 electron. In our tests such counts followed large changes of a gradient, but not always those of about 10%."]}, "run_times": {"this_property": ["r²SCAN single point with electric field gradients (18 atoms, 160 k-points): 39 s on 4 vCPUs (Intel Xeon).", "r²SCAN single point (18 atoms, 160 k-points): 53 s on 4 vCPUs (Intel Xeon).", "Together these used 6.1 vCPU-minutes."]}}